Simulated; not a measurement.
{"formula": "GeTa2O6", "space_group": "Cc", "property": "point defect", "of": {"defect": "O vacancy", "site": ["O", "4a", 0.4235, 0.4244, 0.0804]}, "method": {"name": "HSE06 supercell at one k-point, with the atoms held where r²SCAN left them after a search in PBEsol, and corrected for its size", "program": "VASP 6.6.1, with our DFT code for the band gap and the permittivities, and pydefect 0.10.1 for the correction", "known_error": "Seven anion vacancies' levels were 0.5 eV from measured ones on average."}, "notes": ["The remaining notes are on the crystal's structure and ground state.", "The gap in r²SCAN is typically 20 to 30% too narrow, by our tests."], "caution": "Some of these results are doubtful; see the notes after them.", "structure": {"cell": {"a": 16.9, "b": 4.856, "c": 5.547, "beta": 90.03}, "sites": [["Ge", "4a", 0, 0.1912, 0], ["Ta", "4a", 0.1637, 0.2474, 0.3718], ["Ta", "4a", 0.3268, 0.2544, 0.0341], ["O", "4a", 0.0618, 0.0775, 0.2991], ["O", "4a", 0.1348, 0.4578, 0.6354], ["O", "4a", 0.2103, 0.0627, 0.0495], ["O", "4a", 0.2738, 0.436, 0.3448], ["O", "4a", 0.3502, 0.044, 0.7607], ["O", "4a", 0.4235, 0.4244, 0.0804]], "relaxed_in": "r²SCAN", "starting_structure": "a guess, made by putting other elements into another crystal's structure, and relaxing or resizing it with learned potentials"}, "values": {"host_band_gap_eV": 3.3, "stable_charges": [2, 1, 0], "transition_levels": [{"charges": "+2/+1", "above_valence_band_eV": 2.29, "below_conduction_band_eV": 1.01}, {"charges": "+1/0", "above_valence_band_eV": 2.33, "below_conduction_band_eV": 0.97}]}, "ground_state": {"method": "r²SCAN", "program": "our DFT code", "energy_above_hull_meV_per_atom": 18, "magnetic_order": "none"}, "notes_on_the_results": {"notes": ["Charges from +2 to −2 were calculated, in a supercell of 72 atoms whose images lie 10.4 Å apart. There, at one mean-value k-point, away from Γ, VASP relaxed 14 defect structures with PBEsol, and then, with r²SCAN, the best at each charge that the defect held. A relaxation stops, often at its first step in the second functional, once it is predicted to gain under 4 meV more in the first or 8 meV in the second, and that gain is counted. One that runs out of steps may have up to 50 meV left. The size correction (after Kumagai and Oba) uses a static permittivity of 20 to 45 by axis. Of three sites it is on the one that is lowest at a charge of +2, by 0.41 and 0.82 eV in PBEsol. Its other charges were started only there, and on another site its levels may differ. Of the six sites that O has, only three were calculated.", "VASP then ran HSE06 on three of the defect's structures and on the perfect cell, with the atoms held. Those are the states that were stable in r²SCAN or might become so, and the hybrid hasn't tested any other charge. The valence-band top is the perfect cell's highest level, moved by r²SCAN's step from its k-point to the true top, and the gap of 3.3 eV is HSE06's by our DFT code. These values leave out spin–orbit coupling, which narrows the ground state's gap by 0.05 eV.", "As the Fermi level rises through the gap, the defect's charge goes from +2 to +1, then 0. (+2/+1) lies 2.29 eV above the valence-band top and 1.01 eV below the conduction-band bottom. (+1/0) lies 2.33 eV above the valence-band top and 0.97 eV below the conduction-band bottom. No negative state was found to be stable in the gap.", "Counting from the valence-band top, the study from r²SCAN's energies, in the same gap, has (+2/+1) at 2.10 eV; (+1/0) at 2.23 eV.", "At a charge of +2, its nearest Ta (at first 1.85 Å away) moves about 0.45 Å outwards, and its nearest Ge (at first 1.88 Å away) moves about 0.5 Å outwards. At a charge of +1, with one unpaired electron and 74% of the atoms' spin on one Ge and one Ta, its nearest Ta (at first 1.85 Å away) moves about 0.25 Å outwards, and its nearest Ge (at first 1.88 Å away) moves about 0.5 Å inwards. At a charge of 0, its nearest Ta (at first 1.85 Å away) moves by under 0.05 Å on average, and its nearest Ge (at first 1.88 Å away) moves about 0.45 Å inwards.", "The charge +1 is stable by only 0.02 eV, which is within this method's error, so it may not be stable at all. In such a compound of Ta, HSE06's gap may be too wide as well as too narrow, and the levels' depths err with it."]}, "run_times": {"this_property": ["Our DFT code, r²SCAN single point (18 atoms, 36 k-points): 17 s on 4 vCPUs (Intel Xeon).", "Our DFT code, HSE06 single point with band energies (18 atoms, 36 k-points, bands at 3 k-points): 93 s on 16 vCPUs (Intel Xeon).", "Our DFT code, r²SCAN single point with band energies (18 atoms, 100 k-points, bands at 4 k-points): 64 s on 4 vCPUs (Intel Xeon).", "Our DFT code, r²SCAN DFPT Γ-point phonons, permittivity and Born charges with their ground state (18 atoms, 72 k-points, further k-points of its own for the field's response): 71 s on 16 vCPUs (AMD EPYC).", "pydefect, finite-size charge corrections, 15 runs: 1 to 3 s each on 4 vCPUs, summing to 33 s.", "Its runs, timed or not, include those on the perfect crystal, and the semilocal search for the defect's structures."]}}